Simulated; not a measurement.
{"formula": "Al(NH3)2F3", "space_group": "C2/m", "property": "spin–orbit splittings at the band edges", "method": {"name": "r²SCAN with spin–orbit coupling", "program": "dft", "known_error": "In our tests on 11 semiconductors with no atom heavier than tellurium, r²SCAN's split-off energies were typically 5% under the measured ones (in Carrier and Wei, arXiv:cond-mat/0403409), while its gaps are usually too narrow, and its spin splittings have had only one test against measurement (Sakano et al., arXiv:1205.3005)."}, "notes": ["The bands, and so the gap, were made self-consistent with spin–orbit coupling, with no atom moved.", "The crystal has an inversion, which with time reversal keeps every level twofold, so no band's spins are split.", "The remaining notes are on the crystal's structure and ground state.", "The gap in r²SCAN+rVV10 is typically 20 to 30% too narrow, by our tests."], "values": {"r²SCAN_gap_without_the_coupling_eV": 6.87, "r²SCAN_gap_with_the_coupling_eV": 6.87, "valence_top_at": "Γ", "conduction_bottom_at": "Γ", "valence_spin_splitting_meV": 0, "valence_spin_splitting_coefficient_α_eV_Å": 0, "conduction_spin_splitting_meV": 0, "conduction_spin_splitting_coefficient_α_eV_Å": 0}, "structure": {"cell": {"a": 9.75, "b": 3.748, "c": 6.767, "beta": 132.24}, "sites": [["Al", "2a", 0, 0, 0], ["N", "4i", 0.276, 0, 0.2784], ["H", "4i", 0.3309, 0, 0.47], ["H", "8j", 0.1658, 0.2864, 0.7356], ["F", "2b", 0, 0.5, 0], ["F", "4i", 0.0122, 0, 0.75]], "relaxed_in": "r²SCAN+rVV10", "starting_structure": "a calculated one from the Materials Project"}, "ground_state": {"method": "r²SCAN+rVV10", "program": "dft", "energy_above_hull_meV_per_atom": 3, "magnetic_order": "none"}, "notes_on_the_results": {"notes": ["Without the coupling, neither edge is a threefold level that lies clear of the other bands, so no split-off energy is given."]}, "run_times": {"this_property": ["r²SCAN single point, 2 runs (12 atoms): 3 s (96 k-points) and 10 s (450 k-points) on 4 vCPUs (Intel Xeon).", "r²SCAN single point with band energies, 2 runs (12 atoms, 96 k-points): 4 s (bands at 5 k-points) and 7 s (bands at 183 k-points) on 4 vCPUs (Intel Xeon).", "r²SCAN+SOC single point with band energies (12 atoms, 96 k-points, with a search for the band edges over many further k-points): 4 s on 16 vCPUs (AMD EPYC).", "Together these used 2.7 vCPU-minutes."]}}